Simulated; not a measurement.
{"formula": "Cs2HfSe3", "space_group": "Cmcm", "property": "band gap", "method": {"name": "HSE06, without phonons or spin–orbit coupling, but for the values that name the coupling", "program": "dft", "known_error": "In our tests on 150 semiconductors to which it gave 1 to 4 eV, HSE06 missed the measured gap by 0.3 eV on average, and was up to about 1 eV too narrow in ionic ones."}, "notes": ["The change that spin–orbit coupling makes to the gap is from HSE06 made self-consistent with it.", "Coordinates of k are in the reciprocal axes of the conventional cell."], "structure": {"cell": {"a": 12.976, "b": 9.509, "c": 7.082}, "sites": [["Cs", "8g", 0.1535, 0.1633, 0.25], ["Hf", "4c", 0, 0.5805, 0.25], ["Se", "4c", 0, 0.8399, 0.25], ["Se", "8e", 0.3623, 0, 0]], "relaxed_in": "r²SCAN+rVV10", "starting_structure": "a calculated one, made by putting other elements into a structure from the Materials Project or the Crystallography Open Database and relaxing it with the learned potential PET-OMat"}, "values": {"band_gap_eV": 2.37, "gap_type": "direct", "valence_top_at": "zone-boundary point k = (1, 0, 0)", "conduction_bottom_at": "zone-boundary point k = (1, 0, 0)", "least_direct_gap_eV": 2.37, "band_gap_with_spin_orbit_eV": 2.34, "least_direct_gap_with_spin_orbit_eV": 2.34}, "ground_state": {"method": "r²SCAN+rVV10", "program": "dft", "energy_above_hull_meV_per_atom": 0, "band_gap_eV": 1.89, "band_gap_with_spin_orbit_eV": 1.86, "magnetic_order": "none"}, "run_times": {"this_property": ["HSE06 single point with band energies (12 atoms, 36 k-points, bands at 2 k-points): 33 s on 16 vCPUs (AMD EPYC).", "HSE06 single point (12 atoms, 8 k-points): 8 s on 16 vCPUs (AMD EPYC).", "HSE06+SOC single point (12 atoms, 8 k-points): 55 s on 16 vCPUs (AMD EPYC).", "Together these used 26 vCPU-minutes."]}}